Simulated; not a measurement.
{"material": "amorphous Hf₅₉Zr₄₁ oxynitride with 27% N", "family": "amorphous high-κ oxides", "design": {"base": "Zr", "second": "Hf", "second_percent": 59, "third": null, "third_percent": 0, "fourth": null, "fourth_percent": 0, "nitrogen": 27}, "nominal_atomic_percent": {"Hf": 21.36, "N": 17.22, "O": 46.57, "Zr": 14.84}, "method": "The learned potential PET-MAD-S 1.6 cooled 6 melts of about 102 atoms (starting temperature 4100 to 4500 K) at 90 to 300 K/ps, with its pressure corrected to DFT's, to 45% of their starting temperature, and then to 300 K in a few ps. r²SCAN+rVV10 then relaxed each glass's atoms and volume at 0 K. Springs kept the hot anions from pairing. So fast a quench leaves more disorder than a real glass has, and the composition may really crystallise or unmix. VASP then calculated the cells in r²SCAN+rVV10 at one k-point, without spin. A cell counts as relaxed if no force is over 0.15 eV/Å. A learned potential proposes how the ions follow a strain or a field, and directions in which it slides are pinned. That can leave one cell's modulus a fifth too high. The moduli are Voigt's averages, an upper bound. Neighbours are counted within 1.32 times the cation's usual distance to its three nearest anions, and their means are over the cations. The mean bond length averages each kind of bond's median. The formation energy is from the elements' crystals and molecules, whose runs had their own cutoff and k-meshes, with no correction. The electrons' responses are plain r²SCAN's. The spectrum is of independent electrons on a finer mesh, with the empty bands raised by HSE06's shift. Tauc's line is fitted where α is 30,000 to 200,000 per cm, and no gap is given where it ends well below the cells' lowest transitions. The index is at 633 nm, from ε∞ in a finite field, with that spectrum's dispersion.", "check_against_measurements": {"summary": "Against measurements on dense films and bulk glasses of oxides and oxynitrides, this method's mean error, and its root-mean-square error in a change, were: density 1% low and 5% (45 cases); Young's modulus 18% low and 21% (29 cases); index 1% high and 3% (34 cases); dielectric constant κ 3% low and 37% (76 cases); Tauc gap 13% low and 23% (31 cases, and 1 with no value). Over amorphous materials of all sorts, they were 1% high and 2% for 50 bond lengths, and 1% high and 13% for 53 coordination numbers. No formation energy or thermal conductivity was compared.", "properties": {"density": {"bar": "met", "least_change_taken_as_resolved": "12%"}, "Young's modulus": {"bar": "missed, with an error in a change of 21% (23% among films), against a bar of 11% and 64% for predicting no change", "least_change_taken_as_resolved": "26%"}, "refractive index": {"bar": "missed, with an error in a change of 4.1% among films, against a bar of 3.5% and 19% for predicting no change", "least_change_taken_as_resolved": "7%"}, "dielectric constant κ": {"bar": "missed, with an error in a change of 37% (45% among films), against a bar of 15% and 90% for predicting no change", "least_change_taken_as_resolved": "57%"}, "Tauc gap": {"bar": "missed, with an error in a change of 23%, against a bar of 9% and 39% for predicting no change", "least_change_taken_as_resolved": "26%"}, "mean bond length": {"bar": "missed, with an error in a change of 2.7% among films, against a bar of 2% and 22% for predicting no change", "least_change_taken_as_resolved": "4%"}, "mean coordination number": {"bar": "missed, with an error in a change of 13% (15% among films), against a bar of 10% and 69% for predicting no change", "least_change_taken_as_resolved": "17%"}}}, "known_limit": "In the comparison with measurements, five of nine films with much La or Zr had a calculated κ of 1.6 to 1.8 times the measured one, though two of LaLuO₃ had a third too little. So a rise in κ that comes from adding either may not be real.", "density_g_per_cm3": {"mean": 8.068, "standard_error": 0.081, "cells": 6}, "youngs_modulus_gpa": {"mean": 154.367, "standard_error": 5.846, "cells": 6}, "refractive_index": {"mean": 2.347, "standard_error": 0.008, "cells": 4}, "static_dielectric_constant": {"mean": 23.293, "standard_error": 0.335, "cells": 4}, "tauc_gap_ev": {"mean": 3.645, "standard_error": 0.094, "cells": 4}, "mean_coordination": {"mean": 6.194, "standard_error": 0.063, "cells": 6}, "mean_bond_length_angstrom": {"mean": 2.137, "standard_error": 0.002, "cells": 6}, "formation_energy_ev_per_atom": {"mean": -3.105, "standard_error": 0.011, "cells": 6}, "reuss_lower_bound_on_youngs_modulus_gpa": 141.999, "neighbours": {"Hf": {"N": {"number": 1.931, "median_distance_angstrom": 2.15}, "O": {"number": 4.206, "median_distance_angstrom": 2.113}}, "N": {"Hf": {"number": 2.387, "median_distance_angstrom": 2.15}, "Zr": {"number": 1.491, "median_distance_angstrom": 2.153}}, "O": {"Hf": {"number": 1.933, "median_distance_angstrom": 2.113}, "Zr": {"number": 1.449, "median_distance_angstrom": 2.154}}, "Zr": {"N": {"number": 1.736, "median_distance_angstrom": 2.153}, "O": {"number": 4.538, "median_distance_angstrom": 2.154}}}, "spectrum": {"note": "Near and below the gap it includes the defect states that so fast a quench leaves.", "photon_energy_ev": [2.6, 3.1, 3.6, 4.1, 4.6, 5.1, 5.6, 6.1, 6.6], "epsilon_2": [0.0, 0.0, 0.053, 0.44, 1.584, 2.86, 4.131, 4.925, 5.373]}, "notes_on_the_results": {"remarks": ["3 of the 6 melts showed Bragg peaks at first, and ended amorphous only when cooled again, faster.", "HSE06's highest filled and lowest empty levels at Γ, which may be a defect's, lie 3.32, 3.88, 3.52, 3.45 eV apart in the cells. It puts the six levels on each side of the gap 0.86 eV further apart, on average, than r²SCAN does.", "Tauc's line is fitted to the cells' mean r²SCAN spectrum of independent electrons, raised by that much, where α is 30,000 to 200,000 cm⁻¹. α first reaches 10,000 cm⁻¹ at 3.80 eV and 100,000 cm⁻¹ at 4.50 eV.", "The cells' own indices are 2.331, 2.334, 2.363, 2.360, and those cells' mean density is 7.976 g/cm³."]}, "run_times": ["melt and quench on the learned potential PET-MAD-S 1.6 (with VASP's single points, to correct its pressure), 6 runs (97 to 105 atoms): 3,573 to 10,394 s each on 4 vCPUs (AMD EPYC, Intel Xeon).", "r²SCAN+rVV10 relaxation in VASP, 6 runs (97 to 105 atoms): 445 to 2,158 s each on 16 vCPUs (AMD EPYC).", "r²SCAN response to a field in VASP, 4 runs (97 to 105 atoms): 1,060 to 1,370 s each on 16 vCPUs (AMD EPYC, Intel Xeon).", "r²SCAN+rVV10 force constants in VASP, 4 runs (97 to 105 atoms): 473 to 813 s each on 16 vCPUs (AMD EPYC, Intel Xeon).", "r²SCAN+rVV10 elastic constants in VASP, 6 runs (97 to 105 atoms): 803 to 1,393 s each on 16 vCPUs (AMD EPYC, Intel Xeon).", "HSE06 levels in VASP, 4 runs (97 to 105 atoms): 221 to 474 s each on 16 vCPUs (AMD EPYC, Intel Xeon).", "r²SCAN optical spectrum in VASP, 4 runs (97 to 105 atoms): 551 to 1,331 s each on 16 vCPUs (AMD EPYC, Intel Xeon)."]}